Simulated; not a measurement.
{"material": "amorphous SiO₂/largely crystalline HfO₂ with an oxide layer of 50% Po and 50% Y, at 3.6×10¹⁴ cations/cm²", "family": "thinner and thicker dipole layers between amorphous silica and largely crystalline hafnia", "design": {"dopant": "Y", "codopant": "Po", "share": 50, "cations": 4}, "added_cations_1e14_per_cm2": {"Po": 1.81, "Y": 1.81}, "method": "Learned potentials made this structure. NEP89 quenched the two films, and PET-MAD relaxed them, and then, with every mass set to 25 u, melted the middle of the stack at 5000 K, held it at 3200 K for 4.5 ps, cooled it to 1400 K in 9 ps and then to 100 K, and relaxed it. r²SCAN at 500 eV (PAW, Γ point, dipole correction) then relaxed it for up to 12 steps, towards 0.12 eV/Å. Atoms tagged 0 stayed where the potentials put them, and those tagged 2 moved as one body. The undoped stacks' and crystalline oxides' values were calculated beforehand in the DFT code, with the same PAW files. A threshold shift is the vacuum step of a blank, which is the same stack with a layer of HfO₂, less this stack's. The blank's layer has as many cations as this one. What HSE06 adds to the blank is taken from a blank with eight. No cell was tested for whether bonds still join the silica to the hafnia.", "check_against_measurements": "At this dose the method failed its check. With La, Al and Y, mean shifts from the blank were 0.165 V off, where predicting no shift gives 0.166, though the three came out in the measured order. From the stack with no layer, which wasn't the check's zero, they were 0.05 V off. The measured values were interpolated or scaled from other doses, and the other elements and quantities are unchecked at this one. No measured shift was compared for Po. Measured with Y alone, in other stacks: −0.14 V for 0.1 nm of its oxide, and −0.22 V for 0.7 nm (Zheng et al., IEEE Transactions on Electron Devices, 2022).", "limits": "There is no silicon channel, gate metal or fixed charge, and the layer was put at the interface by hand. The potentials have no explicit long-range electrostatics. PET-MAD's energies favour large dipoles more than r²SCAN's do, so it probably exaggerates differences between layers. The slab's free faces can set its gap. The melt's height is fixed by an assumed volume for each oxide, which the added thickness mostly repeats.", "note": "This is one small glass. Its step scatters from glass to glass by 0.6 to 1.2 V, depending on the layer, so only the mean of many is a prediction. A state's shares are as the DFT code divides it among the atoms, and another division would give other shares.", "zero_of_the_shifts": "The blank only adds HfO₂ to HfO₂, which should shift nothing, yet its vacuum step lies 0.21 ± 0.05 V from that of the stack with no layer, for an unknown cause. So the zero of these shifts is unsure by about that much, and those from the blank were mostly more negative than the measured ones.", "threshold_shift_of_all_cells_V": {"mean": -0.517, "standard_error": 0.073, "cells": 127, "mean_from_the_stack_with_no_layer": -0.297}, "r2SCAN": {"vacuum_step_hafnia_less_silica_eV": -0.122, "slab_gap_eV": 2.289, "highest_filled_state_shares": {"O": 0.95, "Si": 0.0, "Hf": 0.05, "Po": 0.0, "Y": 0.0}, "lowest_empty_state_shares": {"O": 0.47, "Si": 0.07, "Hf": 0.0, "Po": 0.46, "Y": 0.0}, "threshold_shift_V": -1.716, "largest_force_left_eV_per_angstrom": 0.096, "dopants": {"Po": {"effective_coordination_number": 3.88, "oxygen_bond_angstrom": 2.073, "share_of_its_oxygens_on_Si": 0.5, "share_of_its_oxygens_on_Hf": 0.5}, "Y": {"effective_coordination_number": 4.87, "oxygen_bond_angstrom": 2.237, "share_of_its_oxygens_on_Si": 0.6, "share_of_its_oxygens_on_Hf": 0.7}}, "Si_O_Si_bridges": 42, "oxygens_on_one_Si": 12, "O_O_bonds": 0}, "structure_from_the_learned_potentials": {"cell_angstrom": [10.5, 10.5, 28.0], "elements": "O Si Si O O Si Si O O Si O O O O O O Si Si O O O O O Si O O O O O Si O O Si Si Si O O O O O Si O Si O O Si O Si O O O O O O Si Si Si O Si O Si O O O O O Si Si Si O O O O O O O Hf O O Hf Hf O Hf O Hf O O Hf O O O Hf O O Hf O Hf O O Hf O O O O Hf O O O Hf Hf O O O Hf O Hf O Hf O O O Hf O Hf O Hf O O O Hf O O Hf O O Hf O Hf O O O Hf O O Po O Po Y O O O O O O Y", "tags": "01110110100100100000110011110000010110001101001101000110001101001101100012212112121121211212222111121122221221122221211121122112121112212211212211111111111", "positions_angstrom": [[3.617, 1.126, 7.501], [8.343, 3.519, 13.172], [8.689, 9.625, 11.316], [7.048, 3.96, 12.265], [2.63, 7.328, 5.675], [5.306, 6.676, 12.903], [10.303, 1.374, 11.795], [6.095, 4.151, 5.912], [3.813, 7.281, 13.123], [1.507, 3.139, 6.297], [9.418, 0.23, 6.128], [1.282, 7.936, 9.821], [2.141, 4.634, 6.058], [0.182, 6.115, 6.12], [6.058, 2.745, 10.254], [10.441, 2.784, 5.965], [6.279, 2.517, 6.102], [1.749, 6.162, 6.451], [7.219, 9.412, 6.98], [8.988, 1.961, 8.051], [1.275, 1.874, 12.299], [9.419, 4.734, 13.186], [2.459, 2.173, 5.401], [8.832, 9.543, 7.081], [4.209, 3.715, 11.817], [8.065, 0.348, 10.386], [9.187, 8.232, 10.631], [4.251, 9.856, 13.434], [9.32, 8.074, 6.685], [2.61, 7.685, 8.77], [4.846, 8.746, 6.441], [6.202, 2.205, 7.701], [6.778, 5.261, 6.902], [7.627, 8.623, 13.874], [9.443, 6.507, 7.056], [10.259, 1.649, 10.186], [4.316, 2.824, 18.613], [1.699, 2.822, 7.892], [9.465, 6.393, 8.688], [7.808, 2.2, 5.65], [0.27, 5.545, 12.772], [5.607, 6.702, 11.264], [3.26, 8.761, 6.218], [0.056, 6.098, 11.242], [5.09, 1.649, 5.385], [9.194, 1.832, 6.426], [2.882, 1.672, 10.016], [3.416, 8.8, 12.582], [9.324, 9.931, 8.58], [6.466, 7.526, 13.6], [3.969, 6.852, 9.084], [2.619, 8.9, 7.696], [6.53, 4.688, 8.402], [10.027, 10.298, 11.987], [5.741, 3.014, 11.832], [3.077, 2.262, 8.528], [6.088, 8.315, 7.348], [6.265, 6.781, 6.857], [10.295, 7.183, 10.013], [9.164, 2.217, 12.614], [3.602, 1.123, 5.87], [7.724, 3.193, 14.659], [8.343, 5.433, 6.557], [1.749, 6.509, 8.058], [7.574, 9.431, 12.449], [7.316, 5.937, 15.364], [5.746, 3.326, 8.779], [9.13, 0.902, 9.264], [4.972, 7.691, 10.127], [5.972, 8.356, 8.98], [3.092, 10.142, 5.368], [4.138, 3.494, 8.628], [4.602, 1.418, 16.479], [0.338, 8.002, 20.609], [0.386, 9.754, 22.564], [9.132, 8.14, 14.147], [1.752, 9.752, 21.089], [9.105, 7.711, 17.486], [4.221, 6.328, 18.438], [7.001, 2.745, 21.107], [7.833, 6.229, 17.236], [5.59, 1.0, 20.619], [6.176, 4.434, 15.172], [1.486, 9.819, 18.964], [9.593, 4.496, 22.199], [9.63, 2.684, 18.94], [8.445, 9.749, 22.629], [5.24, 4.641, 18.546], [5.699, 1.898, 12.958], [8.112, 4.495, 20.82], [4.365, 4.409, 16.294], [7.001, 6.246, 21.107], [3.188, 9.75, 22.623], [8.447, 6.249, 22.629], [1.752, 2.751, 21.086], [7.133, 0.99, 17.089], [5.209, 8.074, 18.592], [6.834, 2.636, 19.049], [1.687, 2.77, 18.873], [7.004, 9.747, 21.103], [4.356, 9.802, 18.329], [6.835, 9.716, 18.96], [5.631, 2.745, 22.58], [5.586, 4.495, 20.621], [1.751, 6.252, 21.089], [2.867, 8.002, 20.805], [6.725, 4.259, 17.157], [8.116, 7.997, 20.816], [9.591, 7.998, 22.199], [8.218, 2.798, 17.568], [6.792, 6.128, 18.993], [5.587, 7.991, 20.62], [8.446, 2.745, 22.632], [9.593, 0.999, 22.198], [5.632, 6.244, 22.58], [0.579, 8.541, 14.428], [0.336, 4.5, 20.607], [5.461, 1.015, 18.382], [0.8, 6.476, 13.985], [6.514, 7.945, 17.083], [0.388, 2.751, 22.564], [0.372, 1.063, 18.425], [5.047, 5.295, 13.735], [4.334, 4.499, 22.201], [5.63, 9.748, 22.57], [0.491, 8.223, 18.188], [1.108, 6.33, 18.857], [2.87, 1.0, 20.803], [9.622, 10.009, 18.062], [4.334, 7.998, 22.201], [1.128, 8.202, 16.313], [2.694, 2.85, 14.874], [0.486, 4.446, 18.424], [2.865, 4.504, 20.805], [0.387, 6.249, 22.565], [7.857, 9.544, 17.208], [0.34, 1.005, 20.607], [4.336, 0.998, 22.2], [0.34, 0.021, 14.647], [9.722, 1.783, 16.624], [8.118, 0.998, 20.812], [3.082, 2.749, 16.974], [3.189, 2.75, 22.616], [3.189, 6.252, 22.62], [2.31, 3.335, 11.186], [1.846, 8.865, 12.882], [0.627, 1.931, 15.05], [2.687, 5.059, 14.812], [1.644, 4.354, 16.745], [3.977, 8.722, 10.956], [1.661, 1.262, 16.739], [7.203, 9.647, 15.086], [9.246, 4.74, 17.438], [1.582, 4.523, 12.836], [5.464, 0.573, 14.603]]}, "structure_after_r2SCAN": {"cell_angstrom": [10.5, 10.5, 28.0], "elements": "O Si Si O O Si Si O O Si O O O O O O Si Si O O O O O Si O O O O O Si O O Si Si Si O O O O O Si O Si O O Si O Si O O O O O O Si Si Si O Si O Si O O O O O Si Si Si O O O O O O O Hf O O Hf Hf O Hf O Hf O O Hf O O O Hf O O Hf O Hf O O Hf O O O O Hf O O O Hf Hf O O O Hf O Hf O Hf O O O Hf O Hf O Hf O O O Hf O O Hf O O Hf O Hf O O O Hf O O Po O Po Y O O O O O O Y", "tags": "01110110100100100000110011110000010110001101001101000110001101001101100012212112121121211212222111121122221221122221211121122112121112212211212211111111111", "positions_angstrom": [[3.617, 1.126, 7.501], [8.44, 3.545, 13.145], [8.683, 9.64, 11.231], [7.051, 4.038, 12.372], [2.63, 7.328, 5.675], [5.279, 6.87, 12.891], [10.347, 1.376, 11.749], [6.095, 4.151, 5.912], [3.753, 7.421, 13.036], [1.507, 3.139, 6.297], [9.418, 0.23, 6.128], [1.28, 7.967, 9.782], [2.141, 4.634, 6.058], [0.182, 6.115, 6.12], [6.13, 2.824, 10.26], [10.441, 2.784, 5.965], [6.279, 2.517, 6.102], [1.749, 6.162, 6.451], [7.219, 9.412, 6.98], [8.988, 1.961, 8.051], [1.32, 1.932, 12.216], [9.511, 4.75, 13.089], [2.459, 2.173, 5.401], [8.832, 9.543, 7.081], [4.219, 3.732, 11.761], [8.067, 0.396, 10.34], [9.204, 8.245, 10.578], [4.06, 10.031, 13.226], [9.32, 8.074, 6.685], [2.61, 7.685, 8.77], [4.846, 8.746, 6.441], [6.202, 2.205, 7.701], [6.778, 5.261, 6.902], [7.586, 8.794, 13.794], [9.443, 6.507, 7.056], [10.333, 1.612, 10.132], [4.596, 3.078, 18.388], [1.699, 2.822, 7.892], [9.465, 6.393, 8.688], [7.808, 2.2, 5.65], [0.318, 5.61, 12.688], [5.641, 6.846, 11.274], [3.26, 8.761, 6.218], [0.093, 6.086, 11.142], [5.09, 1.649, 5.385], [9.194, 1.832, 6.426], [2.888, 1.698, 10.015], [3.312, 8.904, 12.405], [9.324, 9.931, 8.58], [6.294, 7.808, 13.692], [3.969, 6.852, 9.084], [2.619, 8.9, 7.696], [6.53, 4.688, 8.402], [9.995, 10.313, 11.95], [5.769, 3.088, 11.824], [3.077, 2.262, 8.528], [6.088, 8.315, 7.348], [6.265, 6.781, 6.857], [10.307, 7.201, 9.969], [9.195, 2.261, 12.486], [3.602, 1.123, 5.87], [7.935, 3.24, 14.659], [8.343, 5.433, 6.557], [1.749, 6.509, 8.058], [7.517, 9.383, 12.274], [7.459, 6.002, 14.97], [5.746, 3.326, 8.779], [9.158, 0.91, 9.247], [4.959, 7.731, 10.098], [5.972, 8.356, 8.98], [3.092, 10.142, 5.368], [4.138, 3.494, 8.628], [4.874, 1.746, 16.253], [0.67, 8.261, 20.276], [0.718, 10.012, 22.231], [9.086, 8.319, 14.136], [2.084, 10.01, 20.756], [9.358, 7.922, 17.174], [4.495, 6.612, 18.162], [7.333, 3.003, 20.774], [8.066, 6.455, 16.823], [5.922, 1.258, 20.286], [6.294, 4.508, 14.94], [1.774, 10.053, 18.63], [9.925, 4.754, 21.866], [9.904, 2.952, 18.591], [8.777, 10.008, 22.296], [5.499, 4.913, 18.266], [5.771, 1.955, 12.913], [8.444, 4.753, 20.488], [4.539, 4.656, 16.128], [7.333, 6.504, 20.774], [3.52, 10.008, 22.29], [8.779, 6.508, 22.296], [2.084, 3.009, 20.753], [7.423, 1.222, 16.836], [5.533, 8.316, 18.261], [7.151, 2.906, 18.723], [1.966, 3.022, 18.55], [7.336, 10.005, 20.77], [4.71, 10.057, 17.945], [7.155, 9.914, 18.647], [5.963, 3.004, 22.247], [5.918, 4.753, 20.288], [2.083, 6.51, 20.756], [3.199, 8.26, 20.472], [6.941, 4.5, 16.867], [8.448, 8.255, 20.483], [9.923, 8.256, 21.866], [8.485, 3.042, 17.193], [7.09, 6.401, 18.632], [5.919, 8.249, 20.287], [8.778, 3.003, 22.3], [9.925, 1.257, 21.865], [5.964, 6.502, 22.247], [0.591, 8.704, 14.229], [0.668, 4.759, 20.275], [5.779, 1.294, 18.114], [0.802, 6.608, 13.845], [6.795, 8.171, 16.699], [0.72, 3.009, 22.232], [0.645, 1.279, 18.127], [5.048, 5.448, 13.616], [4.666, 4.757, 21.868], [5.963, 10.006, 22.237], [0.733, 8.447, 17.916], [1.359, 6.557, 18.517], [3.202, 1.258, 20.47], [9.903, 10.223, 17.771], [4.666, 8.256, 21.868], [1.351, 8.4, 16.012], [2.966, 3.046, 14.626], [0.686, 4.679, 18.119], [3.198, 4.762, 20.472], [0.719, 6.508, 22.233], [8.132, 9.783, 16.91], [0.672, 1.263, 20.274], [4.668, 1.256, 21.867], [0.58, 0.206, 14.384], [10.017, 1.967, 16.337], [8.45, 1.256, 20.48], [3.324, 3.003, 16.784], [3.521, 3.009, 22.283], [3.521, 6.511, 22.288], [2.345, 3.392, 11.127], [1.735, 8.894, 12.58], [0.941, 2.103, 14.834], [2.838, 5.286, 14.626], [1.8, 4.518, 16.426], [3.912, 8.776, 10.811], [1.985, 1.43, 16.471], [7.25, 9.978, 14.854], [9.486, 4.986, 17.063], [1.648, 4.617, 12.737], [5.354, 0.62, 14.477]]}, "run_times": ["melt and quench of 2 cells with the learned potential PET-MAD, 64 runs (155 atoms): 2,011 to 4,575 s each on 4 vCPUs (AMD EPYC, Intel Xeon).", "r²SCAN relaxation, 128 runs (155 atoms): 317 to 1,698 s each on 16 vCPUs (AMD EPYC, Intel Xeon).", "HSE06 single point, 4 runs (155 atoms): 602 to 861 s each on 16 vCPUs (AMD EPYC)."]}